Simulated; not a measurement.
{"formula": "Y3SnC", "space_group": "Pm-3m", "property": "surface energy and work function", "of": {"face": "(1 1 1)", "terminations": ["C, with Y3Sn at 1.41 Å beneath it as cut", "Y3Sn, with C at 1.41 Å beneath it as cut"]}, "method": {"name": "r²SCAN on a slab", "program": "dft", "known_error": "In our r²SCAN tests, work functions were 0.2 eV too low on average and up to 0.7 (37 faces of 16 crystals), and five elements' mean surface energies within 21% of measurement; compounds' are untested."}, "notes": ["The surface stress is rough: in our test on one face of a metal, it went from 0.8 to 1.9 N/m with the mesh and the thickness.", "The cut breaks 14.5 Y–Sn (3.46 Å), 14.5 Y–Y (3.46 Å) and 7.3 Y–C (2.44 Å) bonds per nm², for the two new faces together.", "The slab's two sides differ, so its energy and stress are their means, and any pair of numbers is in the order of the terminations.", "The slab is bare and stoichiometric. A learned potential (PET-OMat) chose its cut and starting positions, from which r²SCAN relaxed it, with its middle held. A reconstruction may have been missed, and no other thickness was tried.", "The values leave out spin–orbit coupling."], "values": {"mean_surface_energy_J_per_m2": 1.61, "work_function_eV": [4.11, 3.57], "mean_tensile_surface_stress_averaged_over_directions_N_per_m": 0.5, "outer_atoms_move_out_from_slab_middle_A": [{"C": -0.46}, {"Y": 0.06, "Sn": -0.08}]}, "structure": {"cell": {"a": 4.887}, "sites": [["Y", "3c", 0, 0.5, 0.5], ["Sn", "1a", 0, 0, 0], ["C", "1b", 0.5, 0.5, 0.5]], "relaxed_in": "r²SCAN", "starting_structure": "a calculated one from the Materials Project", "slab": {"atoms": 30, "thickness_A": 16.9, "surface_cell": {"a": 6.91, "b": 6.91, "gamma": 60.0}}}, "ground_state": {"method": "r²SCAN", "program": "dft", "energy_above_hull_meV_per_atom": 0, "magnetic_order": "none"}, "notes_on_the_results": {"notes": ["Another cut of this face gives 1.56 J/m²."]}, "run_times": {"this_property": ["The learned potential PET-OMat, first guess at the structure, which DFT may not use (5 atoms): 6 s on 4 vCPUs (AMD EPYC).", "The learned potential PET-OMat, screening and relaxations of candidate slabs, 3 runs (at most 112 atoms): from 33 s (1 face) to 2.1 min (7 faces) on 16 vCPUs (AMD EPYC), summing to 3.4 min.", "r²SCAN relaxation in a fixed cell, 4 runs (cell with vacuum): from 14 s (15 atoms, 64 k-points, 4 steps) to 2.1 min (60 atoms, 24 k-points, 6 steps) on 16 vCPUs (AMD EPYC), summing to 4.5 min.", "r²SCAN single point, 4 runs: from 24 s (15 atoms, 144 k-points, cell with vacuum) to 32 s (5 atoms, 1,472 k-points) on 4 vCPUs (AMD EPYC), summing to 1.8 min.", "r²SCAN single point, 4 runs: from 33 s (10 atoms, 920 k-points) to 92 s (60 atoms, 40 k-points, cell with vacuum) on 16 vCPUs (AMD EPYC), summing to 4.0 min.", "Together these used 3.3 vCPU-hours.", "These runs were for 4 cuts of its faces together."]}}